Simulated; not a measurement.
{"formula": "ScPdZn", "space_group": "I4mm", "property": "Bader charges", "method": {"name": "r²SCAN, with Bader's analysis of the density", "program": "our DFT code", "known_error": "In our tests on over 100 crystals, our DFT code's and VASP's mean charges of an element differed by 0.01 e in the median, and by about 0.3 e at most, in perchlorates, where our DFT code's match a calculation with all the electrons."}, "notes": ["A Bader charge is not an oxidation state: in a salt it's usually smaller, and in an alloy it also counts how the atoms share the space.", "Our own script averages the atoms' charges, and gives any maximum of the density on a bond between two like atoms of a non-metal or metalloid to those atoms.", "Electrons between the atoms, as in an electride, count as an atom's unless the density has a maximum there."], "values": {"mean_charges_e": {"Sc": 1.56, "Pd": -1.2, "Zn": -0.36}, "mean_basin_volumes_Å3": {"Sc": 10.8, "Pd": 22.0, "Zn": 16.9}}, "structure": {"cell": {"a": 3.388, "c": 8.651}, "sites": [["Sc", "2a", 0, 0, 0], ["Pd", "2a", 0, 0, 0.3336], ["Zn", "2a", 0, 0, 0.6768]], "relaxed_in": "r²SCAN", "starting_structure": "a calculated one from the Alexandria database"}, "ground_state": {"method": "r²SCAN", "program": "our DFT code", "energy_above_hull_meV_per_atom": 28, "magnetic_order": "none"}, "notes_on_the_results": {"notes": ["The remaining notes are on the crystal's structure and ground state.", "The crystal lies 28 meV per atom above another structure of this formula, one from the Materials Project in space group Cmcm."]}, "run_times": {"this_property": ["Our DFT code, r²SCAN single point with Bader charges (3 atoms, 4,608 k-points): 19 s on 4 vCPUs (AMD EPYC)."]}}